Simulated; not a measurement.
{"formula": "Tl3VO4", "space_group": "Imm2", "property": "band gap", "method": {"name": "HSE06, without phonons or spin–orbit coupling, but for the values that name the coupling", "program": "dft", "known_error": "In our tests on 25 oxides of early transition metals to which it gave 2 to 4 eV, HSE06 missed the measured gap, mostly an edge of absorption, by 0.4 eV on average, and was usually too wide."}, "notes": ["The change that spin–orbit coupling makes to the gap is from HSE06 made self-consistent with it.", "Coordinates of k are in the reciprocal axes of the conventional cell.", "The remaining notes are on the crystal's structure and ground state.", "A real form can lie above another if it is made at high pressure or temperature. DFT can also misrank two forms, as r²SCAN puts rutile above anatase, and hcp Co above bcc."], "structure": {"cell": {"a": 5.881, "b": 8.235, "c": 6.497}, "sites": [["Tl", "2a", 0, 0, 0], ["Tl", "4d", 0, 0.2351, 0.4724], ["V", "2b", 0, 0.5, 0.9577], ["O", "4c", 0.2545, 0, 0.311], ["O", "4d", 0, 0.3289, 0.1058]], "relaxed_in": "r²SCAN", "starting_structure": "a calculated one from the Materials Project"}, "values": {"band_gap_eV": 3.37, "gap_type": "indirect", "valence_top_at": "zone-boundary point k = (0.5, 0.5, 0)", "conduction_bottom_at": "zone-boundary point k = (0.5, 0.5, 0.5)", "least_direct_gap_eV": 3.58, "least_direct_gap_at": "zone-boundary point k = (0.5, 0.5, 0)", "band_gap_with_spin_orbit_eV": 3.23, "least_direct_gap_with_spin_orbit_eV": 3.44}, "ground_state": {"method": "r²SCAN", "program": "dft", "energy_above_hull_meV_per_atom": 7, "band_gap_eV": 2.81, "band_gap_with_spin_orbit_eV": 2.67, "magnetic_order": "none"}, "notes_on_the_results": {"notes": ["The remaining notes are on the crystal's structure and ground state.", "The crystal lies 7 meV per atom above another structure of this formula, one from our own calculations in space group P6_3."]}, "run_times": {"this_property": ["HSE06 single point with band energies, 2 runs (8 atoms): 11 s (3×3×3 k-mesh, bands at 2 k-points) and 21 s (4×4×4 k-mesh, bands at 4 k-points) on 16 vCPUs (AMD EPYC).", "HSE06+SOC single point with band energies (8 atoms, 3×3×3 k-mesh, bands at 2 k-points): 89 s on 16 vCPUs (AMD EPYC).", "Together these used 32 vCPU-minutes."]}}